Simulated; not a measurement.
{"formula": "CrRh4Al3", "space_group": "Pmmm", "property": "magnetocrystalline anisotropy and orbital moments", "method": {"name": "r²SCAN with spin–orbit coupling, in the projected form, by second variation, summed by tetrahedra", "program": "dft", "known_error": "On 20 ferromagnetic metals in our tests, given their measured structures and orders, it had the measured easy direction for 16 and the anisotropy constant within a factor of two for 10, but another order can reverse its sign. r²SCAN has no unique form for spins that can tilt. On 60 random magnets with small cells, in the DFT code but with smearing, older PAW data and coarser k-meshes, the spin–orbit part in its multicollinear form, which we trust less, differed from the projected form's by a median of 21%, and had the other sign for 6. In the projected form, second variation came within 10% of self-consistent runs for 56 of the 58 of those that had both."}, "notes": ["The anisotropy is for 0 K, and includes the dipolar energy. We haven't tested the orbital moments against measurements.", "The remaining notes are on the crystal's structure and ground state.", "r²SCAN puts the magnetic metals Cr, Fe and Co too low in energy beside many of their compounds, so one that has been made can seem unstable, most of all where that element is among its competing phases.", "r²SCAN can give a metal moments that are too large, or that the real one lacks, and can choose the wrong order."], "structure": {"cell": {"a": 2.987, "b": 4.234, "c": 8.468}, "sites": [["Cr", "1a", 0, 0, 0], ["Rh", "1f", 0.5, 0.5, 0], ["Rh", "1h", 0.5, 0.5, 0.5], ["Rh", "2s", 0.5, 0, 0.2555], ["Al", "1c", 0, 0, 0.5], ["Al", "2r", 0, 0.5, 0.2478]], "relaxed_in": "r²SCAN", "starting_structure": "a calculated one from the Alexandria database"}, "values": {"anisotropy_constant_MJ_per_m3": 0.13, "anisotropy_energy_meV_per_magnetic_atom": 0.086, "easy_axis": "c", "hard_axis": "a", "direction_is_clear_of_the_k_point_error": true, "orbital_moments_μB": {"spins along c": {"Cr": 0.006}, "spins along b": {"Cr": 0.006}}}, "ground_state": {"method": "r²SCAN", "program": "dft", "energy_above_hull_meV_per_atom": 4, "magnetic_order": "antiferromagnetic"}, "notes_on_the_results": {"notes": ["In the calculated order, spins are opposed in all of the Cr–Cr pairs at 2.99 Å and in all at 4.23 Å. The real crystal's pattern can be another.", "Spin–orbit coupling is added to the collinear state by second variation. In r²SCAN the spin moments within atomic spheres are Cr ±3.06 μB.", "The easiest direction is c. Spins along b cost 0.086 meV per magnetic atom more, and along a, the hardest, 0.334. The barrier between the first two is K = 0.129 MJ/m³, to within about 0.019 from the k-points and how they are summed.", "In meV per magnetic atom, the energy along b less that along c is made of +0.054 from spin–orbit coupling in second variation with smearing, +0.025 from removing the smearing and +0.008 from the dipolar fields between the atoms (without a sample's shape). Half the change in each element's spin–orbit energy is Cr +0.024, Rh +0.030, Al −0.002. That splits what two elements cause together equally between them, and would add up to the first part if second order were exact.", "Orbital moments are means over a site's atoms, projected on orthogonalised (Löwdin) atomic orbitals, in second variation, and positive where parallel to the atom's spin.", "The dipolar part is summed over the spin density of the run without spin–orbit coupling. It leaves out each atom's field on itself, taking an atom to be all the points that lie nearest to it.", "In its projected form, r²SCAN sees the spin density only along the direction that is being tested, so a tilt of the spins away from that direction has no exchange field.", "The finest k-mesh has 1,960 points. The directions' energies are summed on it by tetrahedra, which have no smearing but converge more slowly with the k-mesh. The density, the spin and orbital moments and the elements' shares have a Gaussian smearing of 0.1 eV. The PAW data and the cutoff, of 528 eV, are the defaults of the DFT code."]}, "run_times": {"this_property": ["r²SCAN single point (16 atoms, 245 k-points, spin-polarised): 45 s on 8 vCPUs (Intel Xeon).", "NumPy and SciPy, dipolar sum over the spin density: 10 s on 8 vCPUs (Intel Xeon).", "r²SCAN single point with force-theorem magnetic anisotropy, continued from the converged state (16 atoms, 245 k-points, 1,960-point k-mesh for the non-self-consistent bands, spin-polarised): 7.9 min on 8 vCPUs (Intel Xeon).", "Together these used 71 vCPU-minutes."]}}